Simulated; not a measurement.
{"formula": "YbHfIr2", "space_group": "P4/mmm", "property": "a calculation that gave no result", "of": {"calculation": "a metal's optical spectrum", "settings": {"wavelength": 633, "thickness": 10, "windows": true}}, "method": {"name": "a metal's optical spectrum, for the crystal as relaxed in r²SCAN", "program": "dft"}, "notes": ["The remaining notes are on the crystal's structure and ground state.", "r²SCAN binds trivalent Yb too weakly, by about 0.6 eV for each Yb atom beyond its usual error, and divalent YbCl₂ by 0.4, in our tests against measurement. It also puts Yb's filled 4f levels too high, which narrows the gap of a compound of divalent Yb or closes it.", "r²SCAN can give a metal moments that are too large, or that the real one lacks, and can choose the wrong order."], "caution": "The crystal's structure or ground state is in some doubt; see the notes after the results.", "structure": {"cell": {"a": 3.21, "c": 7.113}, "sites": [["Yb", "1a", 0, 0, 0], ["Hf", "1b", 0, 0, 0.5], ["Ir", "2h", 0.5, 0.5, 0.2774]], "relaxed_in": "r²SCAN", "starting_structure": "a guess, made by putting other elements into another crystal's structure, and relaxing or resizing it with learned potentials"}, "ground_state": {"method": "r²SCAN", "program": "dft", "energy_above_hull_meV_per_atom": 0, "magnetic_order": "ferromagnetic", "kind_of_order_is_decided_in_this_method": false}, "notes_on_the_results": {"notes": ["The electrons settled in another state when the spectrum was calculated.", "The remaining notes are on the crystal's structure and ground state.", "The magnetic order is undecided, since the lowest states are too close to rank with confidence.", "Spin–orbit coupling takes the ground state's density of states at the Fermi level from 1.09 to 1.39 per eV per atom. So large a change may come from a sharp peak, and is then unreliable."]}, "run_times": {"this_calculation": ["r²SCAN single point with independent-particle optics (4 atoms, 2,880 k-points, 43 empty bands, k·p interpolation between the k-points, spin-polarised): 96 min on 4 vCPUs (Intel Xeon)."]}}